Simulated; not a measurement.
{"formula": "In2Ga9Al", "space_group": "P4/mmm", "property": "electric field gradients and quadrupole couplings", "method": {"name": "r²SCAN", "program": "dft", "known_error": "In our tests on 74 crystals, 83 quadrupole couplings of various elements lay typically 10% from the measured ones, and within 25% four times in five, though small ones can be far off."}, "notes": ["The gradients are for atoms at rest. Vzz is the tensor's principal value of largest size. A coupling is the size of eQVzz/h, for the isotope's tabulated quadrupole moment Q (Stone, IAEA, INDC(NDS)-0833, 2021). A site's number counts its element's sites in the structure's order.", "Spin–orbit coupling is left out, which can move the gradients at and beside In. In our tests it moved some heavy elements' by next to nothing, and Bi's in Bi₂Se₃ by over half."], "caution": "Some of these results are doubtful; see the notes after them.", "values": {"sites": {"In": {"Vzz_1e21_V_per_m2": -1.48, "asymmetry": 0.0, "isotope": "115In", "quadrupole_coupling_size_MHz": 27.6, "highest_NQR_line_MHz": 4.61}, "Ga1": {"Vzz_1e21_V_per_m2": 3.52, "asymmetry": 0.0, "isotope": "69Ga", "quadrupole_coupling_size_MHz": 14.6, "highest_NQR_line_MHz": 7.28}, "Ga2": {"Vzz_1e21_V_per_m2": 4.3, "asymmetry": 0.23, "isotope": "69Ga", "quadrupole_coupling_size_MHz": 17.8, "highest_NQR_line_MHz": 8.98}, "Ga3": {"Vzz_1e21_V_per_m2": null}, "Ga4": {"Vzz_1e21_V_per_m2": 2.22, "asymmetry": 0.67, "isotope": "69Ga", "quadrupole_coupling_size_MHz": 9.19, "highest_NQR_line_MHz": 4.92}, "Al": {"Vzz_1e21_V_per_m2": 0.78, "asymmetry": 0.0, "Vzz_axis": "along c", "isotope": "27Al", "quadrupole_coupling_size_MHz": 2.77, "highest_NQR_line_MHz": 0.832}}}, "structure": {"cell": {"a": 3.852, "c": 15.787}, "sites": [["In", "2g", 0, 0, 0.3505], ["Ga", "1c", 0.5, 0.5, 0], ["Ga", "2e", 0, 0.5, 0.5], ["Ga", "2h", 0.5, 0.5, 0.2706], ["Ga", "4i", 0, 0.5, 0.1408], ["Al", "1a", 0, 0, 0]], "relaxed_in": "r²SCAN", "starting_structure": "a calculated one from the Alexandria database"}, "ground_state": {"method": "r²SCAN", "program": "dft", "energy_above_hull_meV_per_atom": 112, "magnetic_order": "none"}, "notes_on_the_results": {"notes": ["In 10²¹ V/m², Vzz comes out as −0.19 (asymmetry 0.00) at Ga3. That isn't given as a value, since it changes much with the k-points.", "At Al, a coarser mesh of k-points changes the gradient by 8%.", "By Löwdin's projections, Al's p orbital along the axis of Vzz holds 0.58 electrons, and the two across it 0.61 each on average. These counts move charge from anions to cations, so they compare only between sites with like neighbours, and to about 0.03 electron. In our tests an imbalance of under 0.2 electron followed the gradient poorly.", "At In, Ga1, Ga2 and Ga4, a coarser mesh of k-points may change the gradient by up to a quarter, or by 0.04 × 10²¹ V/m² where it is small.", "The remaining notes are on the crystal's structure and ground state.", "The crystal's relaxation moved far from the starting structure."]}, "run_times": {"this_property": ["r²SCAN single point with electric field gradients (12 atoms, 864 k-points): 12 s on 16 vCPUs (AMD EPYC).", "r²SCAN single point with electric field gradients (12 atoms, 392 k-points): 21 s on 4 vCPUs (AMD EPYC).", "r²SCAN single point (12 atoms, 392 k-points): 30 s on 4 vCPUs (AMD EPYC).", "Together these used 6.6 vCPU-minutes."]}}